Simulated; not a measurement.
{"formula": "Ca3Pt6Al2", "space_group": "Im-3m", "property": "electric field gradients and quadrupole couplings", "method": {"name": "r²SCAN", "program": "dft", "known_error": "These runs use the DFT code's usual PAW data, as the ground state did."}, "notes": ["The gradients are for atoms at rest. Vzz is the tensor's principal value of largest size. A coupling is the size of eQVzz/h, for the isotope's tabulated quadrupole moment Q (Stone, IAEA, INDC(NDS)-0833, 2021).", "Spin–orbit coupling is left out, which can move the gradients at and beside Pt. In our tests it moved some heavy elements' by next to nothing, and Bi's in Bi₂Se₃ by over half.", "We haven't compared a gradient at Pt with measurement, so the known error doesn't cover it.", "The gradients are those of the magnetic state, whose order, uneven filling of the orbitals or slight distortion can give a site a gradient or an asymmetry that the structure's symmetry forbids. Where it makes a site's atoms differ, the largest is given. An NQR line leaves out the hyperfine field of that order, which would split it."], "caution": "Some of these results are doubtful; see the notes after them.", "structure": {"cell": {"a": 9.49}, "sites": [["Ca", "12e", 0.3036, 0, 0], ["Pt", "24h", 0, 0.3198, 0.3198], ["Al", "8c", 0.25, 0.25, 0.25]], "relaxed_in": "r²SCAN", "starting_structure": "a calculated one from the Alexandria database"}, "values": {"sites": {"Ca": {"Vzz_1e21_V_per_m2": 4.56, "asymmetry": 0.0, "isotope": "43Ca", "quadrupole_coupling_size_MHz": 4.5, "highest_NQR_line_MHz": 0.965}, "Pt": {"Vzz_1e21_V_per_m2": 32.3, "asymmetry": 0.21, "Vzz_axis": "along ⟨110⟩"}, "Al": {"Vzz_1e21_V_per_m2": 4.53, "asymmetry": 0.0, "isotope": "27Al", "quadrupole_coupling_size_MHz": 16.1, "highest_NQR_line_MHz": 4.82}}}, "ground_state": {"method": "r²SCAN", "program": "dft", "energy_above_hull_meV_per_atom": 45, "magnetic_order": "ferromagnetic"}, "notes_on_the_results": {"notes": ["The gradient at Pt is what is left of large parts that cancel.", "At Ca and Al, a coarser mesh of k-points may change the gradient by up to a quarter, or by 0.04 × 10²¹ V/m² where it is small.", "The remaining notes are on the crystal's structure and ground state.", "DFT often gives a metal weak moments that the real one lacks, so this one's may not be real."]}, "run_times": {"this_property": ["r²SCAN single point with electric field gradients (22 atoms, 8×8×8 k-mesh, spin-polarised): 5.1 min on 4 vCPUs (Intel Xeon).", "r²SCAN single point with electric field gradients on a coarser k-mesh as a check (22 atoms, 6×6×6 k-mesh, spin-polarised): 3.6 min on 4 vCPUs (Intel Xeon).", "Together these used 35 vCPU-minutes."]}}